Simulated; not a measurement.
{"what": "the Hf 4f and O 1s XPS lines at a defect", "defect": "a vacancy of O", "place": "2.9 Å into the amorphous HfO₂ from interface 2, the first interface of SiO₂ with HfO₂", "stack": "HfO₂/SiO₂ on Si(110)", "series": ["XPS lines: the O vacancy in a stack of HfO₂/SiO₂ on Si(110), by its depth at interface 2, the first interface of SiO₂ with HfO₂"], "model": "The clean cell has 290 atoms and is 10.9 × 11.5 Å in the plane. It repeats 15 Å of Si, 5 Å of amorphous SiO₂, 10 Å of amorphous HfO₂ and 5 Å of amorphous SiO₂, with no vacuum. The cell is a periodic stack of 15 Å of Si(110), at its own r²SCAN lattice in the plane, and 10 Å of amorphous HfO₂, of about 8.9 g/cm³, with 5 Å of amorphous SiO₂ between them on each side. The channel's two faces have 20 Si–O and 4 Si–H bonds. The film has just enough oxygen to close every shell. The learned potentials NEP89 and PET-MAD melted the film and cooled it over about 160 ps, with restraints that kept the faces' chosen bonds, the layers and a small dipole, and kept it from crystallising. It was chosen from several such quenches for a clean gap and a weak field in the channel, in r²SCAN. r²SCAN made and undid 24 defects in it, to let it settle, and relaxed its atoms and its period. A real interface has many local structures, and this is only one model.", "method": "XPS binding energies by ΔSCF in VASP 6.6.1, with plane waves to 420 eV and PAW potentials, in the screened hybrid HSE06, the meta-GGA r²SCAN and the GGA PBEsol, each self-consistent. A binding energy is the total energy with one core electron taken from one atom, less the ground state's, with the atoms held. The valence electrons relax about the hole. The hole is spherical and has no spin, and the other core electrons are frozen, so there are no multiplets, spin–orbit splittings, satellites or widths. The structures were relaxed beforehand in our DFT code's HSE06. The runs have the one k-point (¼, ¼, ¼). The electron leaves the cell, and the hole's periodic images are removed by this study's own solution of Komsa and Pasquarello's model, with the layers' calculated optical permittivities. That leaves a lone hole at its nearest interface, with the thick layer on each side going on for ever, and with any layer of under 8.5 Å between them as it is. No layer has free carriers. The defect has the lowest form that a search found near its site, from starts that were built by rule or proposed by learned potentials. It's named as it was built, and its bonds show what it became. Only a few of the added and near atoms have a hole. Most near ones were picked for a bond to an added atom or for the largest change of their potential in our DFT code, so they aren't typical. Each charge has the spin that a search for lower electronic states found in our DFT code, and keeps it with the hole. Of the charges that stayed at the defect, those given are up to three that HSE06 has lowest as the Fermi level crosses the gap of Si, with the one at its top, and the neutral one of a bare O vacancy. None under −4 was tried, and those over +4 only for some impurities and added protons. The defect's own images are removed by that model too, with static permittivities, and its cell is lined up with the clean stack at the far atoms. The PAW files are H, Hf_sv_GW, O and Si_GW. VASP's warning from BRMIX comes once, as a charged cell's run starts from neutral atoms' densities, and is harmless there. Where mixing didn't settle, a run went on by direct minimisation, and any error from FEXCP is that first try's.", "known_errors": "Against measurements, this study's HSE06 values (r²SCAN's at metals) were off on average by 0.32 eV (28.4%) in 55 shifts of atoms at interfaces or defects (with the right sign in 50 of the 51 of 0.3 eV or more), 0.33 eV (12.1%) in 16 shifts between layers (with the right sign in 16 of the 16 of 0.3 eV or more) and 0.42 eV (42% of a typical shift of 1 eV) in 38 lines counted from another element's or from a metal's Fermi level. Our marks are 25% with nine right signs in ten for each of the first two groups, and 0.5 eV for the third. By those, the first misses. Without GeO₂'s values, whose miss led us to change Ge's PAW file, the first group was 0.29 eV (26.6%) off, and the first misses. 49 more measured values have no calculated one. A measured peak's assignment to a bonding is itself often inferred, and some were measured on another shell, as Ga's and Ge's 3d. Of the shifts in the first two groups, O's 12 were 0.50 eV (32.1%) off. As a test of the frozen core, HSE06's shifts between gas molecules were set against all-electron ΔSCF in PySCF: Hf 4f was, on average over 3 shifts, 0.29 eV (21%) too large; O 1s was, on average over 15 shifts, 0.02 eV (1%) off. In r²SCAN, a cell of twice the area moved six shifts in three clean stacks by up to 0.04 eV (4% of a shift of 1 eV), and a 4 × 4 mesh of k-points by up to 0.01. A shift between two layers includes this model's interface dipole. Its error can only be judged from the band offsets, which have the functional's own error too. In our DFT code's HSE06 its barrier for holes from Si into amorphous SiO₂, as a mean over its interfaces, is 0.91 eV (20%) under the median of 4 laboratories' measurements. In our DFT code's HSE06 its barrier for holes from amorphous HfO₂ into amorphous SiO₂, as a mean over its interfaces, is 0.26 eV (25%) under the median of 2 laboratories' measurements. Over this study's defects the size checks average 0.02, 0.03 and 0.07 eV at charges 0, ±1 and ±2 (about 9, 3 and 6% of the initial-state changes), though far-reaching forms have none. At ±3 and ±4, where few have one, the correction for the defect's images averages 0.4 eV (25%). No higher charge has one, so those are the least sure. ", "notes": ["With the defect in charge +2, the defect has rebonded, and left the site at which it was built; O220 lies 2.4 Å from its own site in the clean stack; O220 has moved onto the site of O256.", "A hole and its periodic images can pull an empty level under the filled ones, and the lowest state then has electrons in that level, which sudden photoemission need not put there. Where that happened or was likely, or the run didn't settle, the value is instead that of the state which direct minimisation reaches from the ground state's orbitals, with no empty bands, of which VASP warns. That is so in HSE06, r²SCAN and PBEsol for Hf260 in the clean stack, Hf265 in the clean stack, Hf255 in the clean stack, Hf224 in the clean stack, Hf224 in charge +2 and Hf224 in charge 0.", "No value is given where the hole pulls an empty level under the filled ones, and draws electrons into it, which sudden photoemission need not do. That is so in r²SCAN and PBEsol for O193 in charge +2 and O220 in charge +2."], "conventions": "A shift is positive where the binding energy is higher, and counts from a layer's mean line in the clean stack: Hf 4f from that of the amorphous HfO₂ and O 1s from that of the amorphous SiO₂ between interfaces 1 and 2. A mean line is that of the layer's regular inner atoms, with their mean initial state and the mean screening of up to three of them. A shift's initial-state part is that of the core's Kohn–Sham level in the ground state, and its final-state part is the rest, which comes from how the hole is screened. Each binding energy is calculated as a difference from the same line in a gas, and put on an absolute scale by the measured O 1s at 539.9 eV in H₂O (as given in Huang, J. Chem. Theory Comput., 20, 7990, 2024). A shift uses no measured value. The valence edge of Si is its bulk's, at the layer's middle in the clean stack, in each functional's own bands, and a crystal's includes spin–orbit coupling. Its distance from this cell's last filled level is our DFT code's, with r²SCAN's for PBEsol. A measurement from the Fermi level is higher by that level's height over the edge. An IAO charge is an atom's charge in our DFT code's intrinsic atomic orbitals, in HSE06, without the hole. Atoms keep their numbers in the clean stack. A depth counts from the plane that divides two layers, which an interface's own atoms can lie on either side of. Interface 1 is the upper (110) face of Si under SiO₂. Interface 2 is the first interface of SiO₂ with HfO₂. Interface 3 is the second interface of SiO₂ with HfO₂. Interface 4 is the lower (110) face of Si under SiO₂. Added atoms follow the last. A change is an atom's binding energy with the defect, less its own in the clean stack. Places in Å count from the defect's centre, with z across the layers. A size check is what a cell of twice the area, relaxed again, would add to a line's initial-state part, going by the potential at that atom in our DFT code's HSE06. The values don't include it.", "mean_lines_of_the_clean_stack": [{"line": "O 1s", "layer": "amorphous SiO₂ between interfaces 1 and 2", "inner_atoms": 19, "of_which_a_hole_counts_in_the_mean": 3, "shift_eV": "the zero", "O 1s binding energy from the valence edge of Si, eV": {"HSE06": 531.88, "r²SCAN": 532.19, "PBEsol": 532.32}, "standard_deviation_of_their_initial_state_shifts_in_PBEsol_eV": 0.23, "slope_of_the_layer's_initial_state_shifts_along_z_in_PBEsol_eV_per_nm": 0.42, "part of the line that is screening by the other layers, in the continuum model, eV": -0.62}, {"line": "Hf 4f", "layer": "amorphous HfO₂", "inner_atoms": 14, "of_which_a_hole_counts_in_the_mean": 3, "shift_eV": "the zero", "Hf 4f binding energy from the valence edge of Si, less that of gaseous HfF₄ from the vacuum, eV": {"HSE06": -8.82, "r²SCAN": -8.5, "PBEsol": -8.36}, "standard_deviation_of_their_initial_state_shifts_in_PBEsol_eV": 0.22, "slope_of_the_layer's_initial_state_shifts_along_z_in_PBEsol_eV_per_nm": -0.18, "part of the line that is screening by the other layers, in the continuum model, eV": 0.01}, {"line": "O 1s", "layer": "amorphous HfO₂", "inner_atoms": 29, "of_which_a_hole_counts_in_the_mean": 3, "shift_eV": {"HSE06": -1.73, "r²SCAN": -1.76, "PBEsol": -1.64}, "O 1s binding energy from the valence edge of Si, eV": {"HSE06": 530.15, "r²SCAN": 530.42, "PBEsol": 530.68}, "standard_deviation_of_their_initial_state_shifts_in_PBEsol_eV": 0.32, "slope_of_the_layer's_initial_state_shifts_along_z_in_PBEsol_eV_per_nm": -0.18, "part of the line that is screening by the other layers, in the continuum model, eV": 0.01}, {"line": "O 1s", "layer": "amorphous SiO₂ between interfaces 3 and 4", "inner_atoms": 14, "of_which_a_hole_counts_in_the_mean": 3, "shift_eV": {"HSE06": -0.12, "r²SCAN": -0.11, "PBEsol": -0.07}, "O 1s binding energy from the valence edge of Si, eV": {"HSE06": 531.76, "r²SCAN": 532.08, "PBEsol": 532.25}, "standard_deviation_of_their_initial_state_shifts_in_PBEsol_eV": 0.2, "slope_of_the_layer's_initial_state_shifts_along_z_in_PBEsol_eV_per_nm": 0.2, "part of the line that is screening by the other layers, in the continuum model, eV": -0.55}], "the_same_atoms_in_the_clean_stack": [{"atom": "Hf224", "place": "3.2 Å into the amorphous HfO₂ from interface 2", "bonds_angstrom": {"O193": 1.971, "O187": 2.073, "O251": 2.1, "O172": 2.114, "O256": 2.141, "O270": 2.165}, "iao_charge": 1.52, "Hf 4f shift, eV": {"HSE06": -0.05, "r²SCAN": -0.05, "PBEsol": -0.06}, "parts_of_PBEsol's_shift_eV": {"initial_state": -0.08, "final_state": 0.02}}, {"atom": "O193", "place": "2.5 Å into the amorphous HfO₂ from interface 2", "bonds_angstrom": {"Hf224": 1.971, "Hf186": 2.037}, "bond_angles_degrees": [110], "iao_charge": -0.78, "O 1s shift, eV": {"HSE06": -2.17, "r²SCAN": -2.19, "PBEsol": -2.06}, "parts_of_PBEsol's_shift_eV": {"initial_state": -0.74, "final_state": -1.32}}, {"atom": "O220", "place": "3.1 Å into the amorphous HfO₂ from interface 2", "bonds_angstrom": {"Hf253": 2.046, "Hf265": 2.146, "Hf194": 2.186}, "bond_angles_degrees": [99, 117, 142], "iao_charge": -0.8, "O 1s shift, eV": {"HSE06": -1.53, "r²SCAN": -1.58, "PBEsol": -1.47}, "parts_of_PBEsol's_shift_eV": {"initial_state": -0.26, "final_state": -1.21}}], "with_the_defect": [{"charge": "+2", "net_spin_moment_mu_B": 0, "Fermi levels at which our DFT code's HSE06 has it lowest of the charges that stayed at the defect, in eV over the valence edge of Si where that layer comes nearest, in a gap of 1.13 eV": [0.0, 1.13], "place": "2.9 Å into the amorphous HfO₂ from interface 2", "new_bonds_angstrom": {"Hf184–O220": 2.26, "O193–Hf253": 2.06, "O203–Hf253": 2.36, "O220–Hf224": 2.27}, "broken_bonds_angstrom": {"O135–Hf218": 4.28, "Hf194–O220": 4.75}, "atoms_with_a_hole": [{"atom": "Hf224", "which": "2.2 Å from the defect's centre", "place": "3.2 Å into the amorphous HfO₂ from interface 2", "bonds_angstrom": {"O251": 2.034, "O270": 2.057, "O187": 2.077, "O193": 2.086, "O172": 2.097, "O220": 2.273}, "iao_charge": 1.54, "Hf 4f shift, eV": {"HSE06": 0.68, "r²SCAN": 0.6, "PBEsol": 0.49}, "parts_of_PBEsol's_shift_eV": {"initial_state": 0.55, "final_state": -0.06}, "change_eV": {"HSE06": 0.73, "r²SCAN": 0.65, "PBEsol": 0.55}, "parts_of_PBEsol's_change_eV": {"initial_state": 0.62, "final_state": -0.07}}, {"atom": "O193", "which": "2.8 Å from the defect's centre", "place": "2.4 Å into the amorphous HfO₂ from interface 2", "bonds_angstrom": {"Hf253": 2.057, "Hf224": 2.086, "Hf186": 2.115}, "bond_angles_degrees": [103, 106, 150], "iao_charge": -0.77, "O 1s shift, eV": {"HSE06": -0.85}, "change_eV": {"HSE06": 1.32}}, {"atom": "O220", "which": "0.2 Å from the defect's centre", "place": "2.9 Å into the amorphous HfO₂ from interface 2", "bonds_angstrom": {"Hf253": 2.112, "Hf184": 2.264, "Hf224": 2.273, "Hf265": 2.312}, "iao_charge": -0.82, "O 1s shift, eV": {"HSE06": -0.49}, "change_eV": {"HSE06": 1.04}}], "near_atoms_angstrom": {"O220": [0.16, -0.08, -0.04], "Hf224": [-0.48, 2.07, 0.35], "Hf184": [-1.1, -0.49, -1.87], "Hf253": [2.04, 0.42, -0.86], "Hf265": [-0.63, -1.81, 1.27], "O287": [-1.78, -1.85, -0.45], "O172": [-1.42, 1.63, -1.48], "O243": [0.83, 0.01, -2.59], "O193": [1.4, 2.34, -0.49], "O183": [-2.05, -0.23, 1.93], "O187": [0.27, 1.71, 2.25], "O135": [0.87, -2.88, 0.67], "O127": [-0.13, -1.41, 3.19], "O213": [3.43, 0.61, 0.43], "O270": [-2.5, 2.39, 0.6], "O219": [-3.08, -0.22, -2.11], "Hf121": [-0.93, 0.47, 3.64]}, "PBEsol's initial-state changes of the near atoms' lines, with no hole, eV": {"O220 1s": 0.9, "Hf224 4f": 0.62, "Hf184 4f": 0.34, "Hf253 4f": 0.21, "Hf265 4f": 0.07, "O287 1s": 0.25, "O172 1s": 0.33, "O243 1s": 0.19, "O193 1s": 1.0, "O183 1s": 0.54, "O187 1s": 0.31, "O135 1s": 0.42, "O127 1s": 0.18, "O213 1s": 0.25, "O270 1s": 0.34, "O219 1s": 0.15, "Hf121 4f": 0.18}}, {"charge": "0", "net_spin_moment_mu_B": 0, "Fermi levels at which our DFT code's HSE06 has it lowest of the charges that stayed at the defect, in eV over the valence edge of Si where that layer comes nearest, in a gap of 1.13 eV": "none", "place": "2.9 Å into the amorphous HfO₂ from interface 2", "atoms_with_a_hole": [{"atom": "Hf224", "which": "2.1 Å from the defect's centre", "place": "3.2 Å into the amorphous HfO₂ from interface 2", "bonds_angstrom": {"O193": 1.972, "O187": 2.061, "O172": 2.111, "O251": 2.141, "O270": 2.16}, "iao_charge": 1.3, "Hf 4f shift, eV": {"HSE06": -0.59, "r²SCAN": -0.57, "PBEsol": -0.48}, "parts_of_PBEsol's_shift_eV": {"initial_state": -0.15, "final_state": -0.33}, "change_eV": {"HSE06": -0.54, "r²SCAN": -0.52, "PBEsol": -0.42}, "parts_of_PBEsol's_change_eV": {"initial_state": -0.07, "final_state": -0.35}, "size_check_eV": 0.02}, {"atom": "O193", "which": "2.8 Å from the defect's centre", "place": "2.5 Å into the amorphous HfO₂ from interface 2", "bonds_angstrom": {"Hf224": 1.972, "Hf186": 2.083, "Hf253": 2.664}, "bond_angles_degrees": [92, 109, 157], "iao_charge": -0.78, "O 1s shift, eV": {"HSE06": -2.22, "r²SCAN": -2.23, "PBEsol": -2.07}, "parts_of_PBEsol's_shift_eV": {"initial_state": -0.61, "final_state": -1.46}, "change_eV": {"HSE06": -0.05, "r²SCAN": -0.04, "PBEsol": -0.01}, "parts_of_PBEsol's_change_eV": {"initial_state": 0.13, "final_state": -0.14}, "size_check_eV": 0.12}, {"atom": "O220", "which": "2.4 Å from the defect's centre", "place": "3.2 Å into the amorphous HfO₂ from interface 2", "bonds_angstrom": {"Hf253": 2.034, "Hf265": 2.117, "Hf194": 2.295}, "bond_angles_degrees": [97, 122, 141], "iao_charge": -0.79, "O 1s shift, eV": {"HSE06": -1.66, "r²SCAN": -1.69, "PBEsol": -1.57}, "parts_of_PBEsol's_shift_eV": {"initial_state": -0.2, "final_state": -1.37}, "change_eV": {"HSE06": -0.13, "r²SCAN": -0.1, "PBEsol": -0.1}, "parts_of_PBEsol's_change_eV": {"initial_state": 0.06, "final_state": -0.16}, "size_check_eV": -0.15}], "near_atoms_angstrom": {"Hf253": [1.98, -0.25, -0.57], "Hf224": [-0.33, 2.04, 0.31], "Hf184": [-1.08, -0.47, -1.81], "O220": [1.34, -1.99, 0.26], "Hf265": [-0.53, -2.13, 1.26], "O287": [-1.68, -1.92, -0.44], "O243": [0.9, -0.02, -2.43], "O172": [-1.37, 1.69, -1.5], "O187": [0.3, 1.49, 2.2], "O193": [1.48, 2.36, -0.38], "O183": [-2.08, -0.38, 1.94], "O213": [3.37, 0.54, 0.48], "O270": [-2.45, 2.35, 0.59], "O127": [-0.15, -1.57, 3.18], "Hf121": [-0.94, 0.36, 3.53], "O219": [-3.06, -0.23, -2.02], "O284": [-0.73, -1.88, -3.17]}, "PBEsol's initial-state changes of the near atoms' lines, with no hole, eV": {"Hf253 4f": -0.22, "Hf224 4f": -0.07, "Hf184 4f": -0.24, "O220 1s": 0.06, "Hf265 4f": -0.2, "O287 1s": 0.05, "O243 1s": -0.02, "O172 1s": 0.04, "O187 1s": 0.08, "O193 1s": 0.13, "O183 1s": 0.08, "O213 1s": -0.11, "O270 1s": -0.01, "O127 1s": -0.07, "Hf121 4f": -0.03, "O219 1s": -0.04, "O284 1s": -0.06}}], "agreement_of_the_functionals_on_the_changes": {"margin": 0.1, "all methods": {"on_each_atom's_sign": {"agree": 2, "disagree": 0, "too_close_to_tell": 2}, "on_each_pair's_order": {"agree": 5, "disagree": 0, "too_close_to_tell": 1}}, "r²SCAN against HSE06": {"on_each_atom's_sign": {"agree": 2, "disagree": 0, "too_close_to_tell": 2}, "on_each_pair's_order": {"agree": 5, "disagree": 0, "too_close_to_tell": 1}, "mean_difference": -0.005, "mean_absolute_difference_as_percent_of_the_mean_size": 9.7, "mean_absolute_difference_in_changes_between_atoms_as_percent_of_their_mean_size": 8.7}, "PBEsol against HSE06": {"on_each_atom's_sign": {"agree": 2, "disagree": 0, "too_close_to_tell": 2}, "on_each_pair's_order": {"agree": 5, "disagree": 0, "too_close_to_tell": 1}, "mean_difference": 0.0025, "mean_absolute_difference_as_percent_of_the_mean_size": 25.5, "mean_absolute_difference_in_changes_between_atoms_as_percent_of_their_mean_size": 23.4}}, "median minutes for one hole on 32 CPUs, with each functional starting from the last one's orbitals": {"PBEsol": 11.0, "r²SCAN": 10.9, "HSE06": 65.7}, "run_times": ["single points of the ground state in VASP, in PBEsol, then r²SCAN, then HSE06, 3 runs (289 to 290 atoms): 5,584 to 7,043 s each on 32 vCPUs (AMD EPYC, Intel Xeon).", "single points with a core hole in VASP, in PBEsol, then r²SCAN, then HSE06, 15 runs (289 to 290 atoms): 3,832 to 12,815 s each on 32 vCPUs (AMD EPYC, Intel Xeon).", "single points with a core hole and no empty bands in VASP, from PBEsol's ground state, in PBEsol, then r²SCAN, then HSE06, 6 runs (289 to 290 atoms): 10,421 to 24,295 s each on 32 vCPUs (AMD EPYC, Intel Xeon)."]}